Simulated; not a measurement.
{"formula": "BaCuBr3", "space_group": "P2_1/c", "property": "relaxed structure and formation energy", "method": {"name": "r²SCAN+rVV10", "program": "dft"}, "notes": ["The hull is built from a list of measured and predicted phases of these elements, in the same method. Most of those were relaxed by a learned potential and then loosely by DFT, which in a few left the potential's cell as it was.", "In our tests the cohesive energies of 22 transition metals missed by 0.4 eV per atom on average, and a compound carries its elements' errors in proportion.", "A label such as Br1 counts that element's sites, in the structure's order.", "The formation energy is relative to bcc Ba, fcc Cu and solid Br₂.", "Our list of phases has no other structure of this formula, so none was compared.", "r²SCAN binds monovalent Cu in halides too weakly against divalent Cu and the metal, by 0.3 to 0.5 eV for each Cu atom in our tests against measurement. So it makes the real CuCl, CuBr and CuI unstable, and halides with less Cu too stable.", "r²SCAN+rVV10 puts Cu's and Ag's filled d levels too high, so such a compound's gap is typically 1 to 2 eV too narrow, and can close."], "structure": {"cell": {"a": 6.65, "b": 9.135, "c": 11.766, "beta": 124.46}, "sites": [["Ba", "4e", 0.1816, 0.1139, 0.2572], ["Cu", "4e", 0.0926, 0.6224, 0.0241], ["Br", "4e", 0.0922, 0.1642, 0.9512], ["Br", "4e", 0.3279, 0.6919, 0.9361], ["Br", "4e", 0.3085, 0.0303, 0.7233]], "relaxed_in": "r²SCAN+rVV10", "before_relaxation": {"source": "a calculated one from the Alexandria database", "space_group": "P2_1/c", "cell": {"a": 7.085, "b": 8.826, "c": 12.391, "beta": 124.71}, "sites": [["Ba", "4e", 0.1959, 0.118, 0.2489], ["Cu", "4e", 0.1365, 0.6209, 0.0643], ["Br", "4e", 0.1035, 0.1788, 0.9477], ["Br", "4e", 0.2923, 0.6792, 0.9395], ["Br", "4e", 0.3675, 0.0321, 0.752]]}}, "values": {"formation_energy_eV_per_atom": -1.652, "energy_above_hull_meV_per_atom": 23, "cohesive_energy_eV_per_atom": 3.81, "band_gap_eV": 2.85, "gap_is_direct": true, "least_direct_gap_eV": 2.85, "density_g_per_cm3": 4.97, "volume_Å3_per_atom": 29.47, "magnetic_order": "none", "dimensions_of_bonding": 3, "is_polar": false, "nearest_neighbours_Å": {"Cu–Br": 2.39, "Ba–Br": 3.28}, "neighbours": {"Ba": "9 Br at 3.28 to 3.64 Å and 1 Cu at 3.64 Å", "Cu": "4 Br (3 at 2.39 to 2.41 and 1 at 2.74 Å) and 1 Cu at 2.46 Å [CuBr₄ tetrahedron, uneven bonds, angles 96 to 123°]", "Br1": "1 Cu at 2.41 Å and 3 Ba (1 at 3.28, 1 at 3.33 and 1 at 3.35 Å)", "Br2": "1 Cu at 2.40 Å and 3 Ba (1 at 3.29, 1 at 3.30 and 1 at 3.33 Å)", "Br3": "2 Cu at 2.39 and 2.74 Å (57° apart) and 3 Ba (1 at 3.44, 1 at 3.52 and 1 at 3.64 Å)"}, "lowest_mixture_of_other_formulas": [{"formula": "BaBr2", "space_group": "Pnma", "share_of_atoms": 0.6, "formation_energy_eV_per_atom": -2.556, "structure_is_from": "the Materials Project"}, {"formula": "Cu3Br4", "space_group": "P-43m", "share_of_atoms": 0.35, "formation_energy_eV_per_atom": -0.405, "structure_is_from": "OQMD"}, {"formula": "Cu", "share_of_atoms": 0.05}], "energy_above_that_mixture_meV_per_atom": 23}, "notes_on_the_results": {"notes": ["DFT reaches this structure both by itself and after a learned potential has taken the relaxation's first steps. No distortion of lower symmetry was looked for, except any that an order of spins or orbitals brings, so the crystal may be unstable against one.", "Through its 9 Br, Ba shares faces with 2 Ba and 1 Cu, edges with 2 Ba and 3 Cu, and corners with 8 Ba and 3 Cu. Through its 4 Br, Cu shares a face with 1 Ba, edges with 3 Ba and 1 Cu, and corners with 3 Ba.", "No moments survive from a start with parallel spins.", "The band gap is direct, at Γ."], "on_the_method": {"known_error": "On compounds with a large volume per atom in our tests, it missed measured formation enthalpies by 0.06 eV per atom and volumes by 1.7% on average. Its competing phases and elements may have used any of our builds. Put on one zero, their energies agreed within 0.13 meV per atom in nine of ten, but about one magnetic run in fifty ended in another state."}}, "run_times": {"relaxation_and_ground_state": ["The learned potential PET-MAD, first guess at the structure, which DFT may not use (20 atoms): 23 s on 4 vCPUs (AMD EPYC).", "r²SCAN+rVV10 single point, 3 runs (20 atoms): from 18 s to 25 s (both of those: 16 k-points, spin-polarised) on 4 vCPUs (AMD EPYC 9R45), summing to 63 s.", "r²SCAN+rVV10 relaxation, 3 runs (20 atoms): from 21 s (12 k-points, 8 steps) to 47 s (16 k-points, 6 steps) on 4 vCPUs, summing to 1.7 min.", "r²SCAN+rVV10 single point with band energies, 2 runs (20 atoms, 16 k-points): 21 s (bands at 5 k-points) and 52 s (bands at 56 k-points) on 4 vCPUs.", "Together these used 17 vCPU-minutes."]}}